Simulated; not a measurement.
{"series": "Capture at the levels of P_O in wurtzite ZnO", "what_changes": "the charge", "about": "These values are gathered from the members' own records, and the series may have further members that aren't given here. A pair of members is compared in the methods that have both. The methods disagree on it if two put it in opposite orders, each by more than any stated margin, and it's otherwise too close to tell if one is within that margin. Signs are counted likewise. A percentage is null where the mean size is within the margin. Agreement between methods doesn't show that they're right.", "quantities": [{"quantity": "the level above the valence band, in eV", "methods_and_checks": ["DFT, in supercells of 120 to 224 sites, with the screened hybrid HSE06, r²SCAN with 1/ε∞ of exact exchange (DD-r²SCAN), the middle-range hybrid HISS and plain r²SCAN. Each has its own band edges and its own curves, along the line between the two charges' minima. A small v is a vacancy. HSE06's levels passed their lab check, missing 55 measured ones, mostly in Si, Ge and GaN, by 0.13 eV on average (10% of the gap), while HISS's and r²SCAN's failed it. HSE06's differences within a host missed by 0.14 eV, nearly their own mean size, its only three in oxides were about 0.4 eV too shallow, and no gate oxide or silicon nitride was checked."], "members": [{"member": "(+7/+6)", "note": "Its own record has further notes. In P_O(+7), P has left its site. In P_O(+6), P has left its site. It's outside the gap in r²SCAN. The search for starts, in HSE06 or r²SCAN, met a state well under its own lowest P_O(+7), at this charge or another, in which the host had rearranged further or another defect had formed. That state wasn't taken as a start. The search for starts, in HSE06 or r²SCAN, met a state well under its own lowest P_O(+6), at this charge or another, in which the host had rearranged further or another defect had formed. That state wasn't taken as a start.", "DD-r²SCAN": 0.86, "r²SCAN": -0.62}, {"member": "(+4/+3)", "note": "+4 is never the stable charge. Its own record has further notes. In P_O(+4), P has left its site. In P_O(+3), P has left its site. It's outside the gap in r²SCAN.", "HSE06": 0.84, "DD-r²SCAN": 1.37, "HISS": 1.34, "r²SCAN": -0.08}, {"member": "(+2/+1)", "note": "+2 is never the stable charge. +1 is never the stable charge.", "HSE06": 1.13, "DD-r²SCAN": 1.62, "HISS": 1.67, "r²SCAN": 0.31}, {"member": "(+1/0)", "note": "+1 is never the stable charge. Its own record has further notes.", "HSE06": 1.26, "DD-r²SCAN": 1.53, "HISS": 1.68}, {"member": "(0/-1)", "HSE06": 1.79, "DD-r²SCAN": 2.25, "HISS": 2.32, "r²SCAN": 0.99}]}, {"quantity": "the mean of the two charges' relaxation energies, in eV", "methods_and_checks": ["DFT, in supercells of 120 to 224 sites, with the screened hybrid HSE06, r²SCAN with 1/ε∞ of exact exchange (DD-r²SCAN), the middle-range hybrid HISS and plain r²SCAN. Each has its own band edges and its own curves, along the line between the two charges' minima. A small v is a vacancy. These missed their lab check: 20 in HSE06, mostly in GaN, were too large by 0.17 eV on average (53% of their mean), as an offset and not a factor, though changes within a host were good to 28%."], "members": [{"member": "(+7/+6)", "note": "Its own record has further notes. In P_O(+7), P has left its site. In P_O(+6), P has left its site. HSE06's, DD-r²SCAN's, HISS's and r²SCAN's rest on an extended curve.", "DD-r²SCAN": 1.28, "HISS": 1.4}, {"member": "(+4/+3)", "note": "+4 is never the stable charge. Its own record has further notes. In P_O(+4), P has left its site. In P_O(+3), P has left its site.", "HSE06": 1.08, "DD-r²SCAN": 1.16, "r²SCAN": 0.9}, {"member": "(+2/+1)", "note": "+2 is never the stable charge. +1 is never the stable charge.", "HSE06": 0.87, "DD-r²SCAN": 0.93, "HISS": 0.98, "r²SCAN": 0.71}, {"member": "(+1/0)", "note": "+1 is never the stable charge. Its own record has further notes. HSE06's, DD-r²SCAN's, HISS's and r²SCAN's rest on an extended curve.", "HSE06": 1.99, "DD-r²SCAN": 2.13, "HISS": 2.31, "r²SCAN": 1.54}, {"member": "(0/-1)", "HSE06": 0.63, "DD-r²SCAN": 0.66, "HISS": 0.74, "r²SCAN": 0.51}]}, {"quantity": "the classical barrier to capturing an electron, in eV, where the level is in the gap and the curves give one under 2.5", "methods_and_checks": ["DFT, in supercells of 120 to 224 sites, with the screened hybrid HSE06, r²SCAN with 1/ε∞ of exact exchange (DD-r²SCAN), the middle-range hybrid HISS and plain r²SCAN. Each has its own band edges and its own curves, along the line between the two charges' minima. A small v is a vacancy. These missed their lab check: half of 16 in HSE06 were 0.12 to 2.3 eV where the measured activation energy is under 0.09, so a high one doesn't show that the real capture is slow."], "members": [{"member": "(+7/+6)", "note": "Its own record has further notes. In P_O(+7), P has left its site. In P_O(+6), P has left its site. HSE06's rests on an extended curve."}, {"member": "(+4/+3)", "note": "+4 is never the stable charge. Its own record has further notes. In P_O(+4), P has left its site. In P_O(+3), P has left its site. HSE06's, DD-r²SCAN's and HISS's rest on an extended curve."}, {"member": "(+2/+1)", "note": "+2 is never the stable charge. +1 is never the stable charge.", "r²SCAN": 0.02}, {"member": "(+1/0)", "note": "+1 is never the stable charge. Its own record has further notes. DD-r²SCAN's rests on an extended curve."}, {"member": "(0/-1)", "HSE06": 0.01, "DD-r²SCAN": 0.07, "HISS": 0.04, "r²SCAN": 0.03}]}, {"quantity": "the classical barrier to capturing a hole, in eV, where the level is in the gap and the curves give one under 2.5", "methods_and_checks": ["DFT, in supercells of 120 to 224 sites, with the screened hybrid HSE06, r²SCAN with 1/ε∞ of exact exchange (DD-r²SCAN), the middle-range hybrid HISS and plain r²SCAN. Each has its own band edges and its own curves, along the line between the two charges' minima. A small v is a vacancy. These missed their lab check: half of 16 in HSE06 were 0.12 to 2.3 eV where the measured activation energy is under 0.09, so a high one doesn't show that the real capture is slow."], "members": [{"member": "(+7/+6)", "note": "Its own record has further notes. In P_O(+7), P has left its site. In P_O(+6), P has left its site.", "HISS": 0.09}, {"member": "(+4/+3)", "note": "+4 is never the stable charge. Its own record has further notes. In P_O(+4), P has left its site. In P_O(+3), P has left its site.", "HSE06": 0.02, "DD-r²SCAN": 0.02, "HISS": 0.0}, {"member": "(+2/+1)", "note": "+2 is never the stable charge. +1 is never the stable charge. HSE06's, DD-r²SCAN's and HISS's rest on an extended curve.", "HSE06": 0.03, "r²SCAN": 0.07}, {"member": "(+1/0)", "note": "+1 is never the stable charge. Its own record has further notes. HISS's rests on an extended curve.", "HSE06": 0.0, "HISS": 0.08}, {"member": "(0/-1)", "note": "HSE06's, DD-r²SCAN's, HISS's and r²SCAN's rest on an extended curve."}]}]}